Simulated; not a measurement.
{"formula": "Bi2ZnO4", "space_group": "C2/m", "property": "Seebeck coefficient against doping and temperature", "of": {"carriers": "holes"}, "method": {"name": "Boltzmann equation at a constant relaxation time, on HSE06's bands with spin–orbit coupling, as our own script fitted them to its levels and r²SCAN's", "program": "The DFT code and BoltzTraP2 26.3.1", "known_error": "In our only tests with gaps over 1 eV in r²SCAN, on three oxides and TiCoSb, whose gaps reach 2.2 eV, it fell short of all 14 measured coefficients, typically by a third. Our checks add no k-points between the lines that a note describes, so a value can occasionally be off by several times what they show, above all where many bands cross near an edge, as in a supercell."}, "notes": ["Each mass is that of one parabolic band with as many holes and the same conductivity or Seebeck coefficient.", "The values without an axis are for grains of all orientations side by side. In so low a symmetry the axes are the conductivity's principal ones, which are found anew at each doping and temperature.", "While one sign of carrier conducts, the coefficient depends on how the relaxation time changes with energy, and not on its length. The second set of values has scattering in proportion to the density of states, which in doped crystals missed measurements by more, nearly always falling short, and sometimes had the wrong sign.", "Doping only moves the Fermi level in the static crystal's bands, which is crude at 10²¹ per cm³. Phonon drag and polarons are left out, and whether the crystal can be so doped or so heated isn't calculated.", "The remaining notes are on the crystal's structure and ground state.", "The gap of an oxide of Zn, Cd, In or tetravalent Sn in r²SCAN+rVV10 is often half the real one.", "With spin–orbit coupling a gap in r²SCAN+rVV10 is usually too narrow, so it needn't be nearer the real one than the gap without."], "caution": "Some of these results are doubtful; see the notes after them.", "structure": {"cell": {"a": 10.201, "b": 3.371, "c": 13.038, "beta": 112.34}, "sites": [["Bi", "4i", 0.2123, 0, 0.3657], ["Bi", "4i", 0.3422, 0, 0.1346], ["Zn", "2a", 0, 0, 0], ["Zn", "2c", 0, 0, 0.5], ["O", "4i", 0.0098, 0, 0.8529], ["O", "4i", 0.1547, 0, 0.6522], ["O", "4i", 0.3411, 0, 0.9696], ["O", "4i", 0.3744, 0, 0.53]], "relaxed_in": "r²SCAN+rVV10", "starting_structure": "a guess, made by putting other elements into a structure that a learned potential had relaxed, and scaling its cell"}, "values": {"net_doping_per_cm3": [1e+18, 1e+19, 1e+20, 1e+21], "seebeck_coefficient_microvolt_per_K": {"300 K": [547, 350, 164, 57], "600 K": [644, 446, 254, 111], "900 K": [713, 515, 320, 153]}, "seebeck_coefficient_with_scattering_by_density_of_states_microvolt_per_K": {"300 K": [503, 307, 127, 7], "600 K": [586, 388, 195, 31], "900 K": [638, 440, 244, 67]}, "seebeck_coefficient_by_axis_microvolt_per_K": {"best conducting": {"300 K": [556, 359, 173, 60], "600 K": [653, 455, 262, 111], "900 K": [715, 517, 322, 148]}, "second": {"300 K": [544, 347, 160, 43], "600 K": [630, 432, 239, 90], "900 K": [692, 494, 299, 131]}, "third": {"300 K": [504, 307, 119, 99], "600 K": [664, 468, 291, 195], "900 K": [793, 595, 405, 240]}}, "conductivity_over_relaxation_time_1e18_per_ohm_m_s": {"300 K": [0.018, 0.17, 1.6, 12], "600 K": [0.015, 0.15, 1.4, 11], "900 K": [0.012, 0.12, 1.2, 9.9]}, "conductivity_over_relaxation_time_by_axis_1e18_per_ohm_m_s": {"best conducting": {"300 K": [0.025, 0.25, 2.5, 21], "600 K": [0.023, 0.23, 2.2, 19], "900 K": [0.02, 0.2, 1.9, 16]}, "second": {"300 K": [0.023, 0.23, 2.1, 13], "600 K": [0.018, 0.18, 1.7, 12], "900 K": [0.014, 0.14, 1.3, 10]}, "third": {"300 K": [0.0041, 0.04, 0.3, 2.6], "600 K": [0.0029, 0.029, 0.27, 3.1], "900 K": [0.0031, 0.031, 0.31, 3.4]}}, "fermi_level_below_the_valence_band_top_eV": {"300 K": [-0.1, -0.04, 0.03, 0.2], "600 K": [-0.26, -0.14, -0.02, 0.17], "900 K": [-0.45, -0.28, -0.09, 0.13]}, "conductivity_mass_in_electron_masses": {"300 K": [1.6, 1.6, 1.7, 2.3], "600 K": [1.9, 1.9, 2.0, 2.5], "900 K": [2.3, 2.3, 2.4, 2.8]}, "seebeck_mass_in_electron_masses": {"300 K": [1.5, 1.5, 1.5, 1.9], "600 K": [1.6, 1.6, 1.6, 2.0], "900 K": [1.8, 1.8, 1.9, 2.1]}, "highest_power_factor_over_relaxation_time_1e10_W_per_m_K2_s": {"300 K": 4.4, "600 K": 14, "900 K": 23}, "doping_at_that_power_factor_per_cm3": {"300 K": 1e+20, "600 K": 1e+21, "900 K": 1e+21}, "seebeck_coefficient_at_that_power_factor_microvolt_per_K": {"300 K": 155, "600 K": 111, "900 K": 153}, "gap_of_these_bands_eV": 2.7}, "ground_state": {"method": "r²SCAN+rVV10", "program": "dft", "energy_above_hull_meV_per_atom": 84, "magnetic_order": "none"}, "notes_on_the_results": {"notes": ["The bands are r²SCAN's, corrected by a fit to HSE06's own levels at 39 k-points. Near the edges the fit misses a point that is left out of it by about 5 meV, on average.", "The bands have a gap of 2.70 eV, against a gap of 1.96 eV in r²SCAN with spin–orbit coupling.", "The sums count the calculated bands' states within 1.2 eV of the band edges, with BoltzTraP2's limit on the Fermi function's argument (fd._FD_XMAX) set to 60. For the second set, our script finds the mean squared velocity at each energy in bins of 0.005 meV, on up to eight randomly shifted k-meshes.", "BoltzTraP2 interpolated the bands from 2,323 k-points that symmetry leaves distinct, and misses further points near the edges by about 1 meV. The crystal's lattice planes lie up to 12.1 Å apart, so each k-point near a band edge was put on a line of 16 across the zone, at right angles to those planes. As a check, the sums were repeated with lines of half as many, and with a Fourier series that is smoother from one line to the next, each time with other random shifts. That changes the given tables of Seebeck coefficients and conductivities by 3% or less, with a coefficient's size taken as at least 86 μV/K and at most 500.", "The highest power factor is sought among the dopings of 10¹⁷ to 10²¹ per cm³ that give the coefficient the carriers' own sign, and leave the Fermi level within 0.5 eV of the gap. At 600 and 900 K it is still rising at one of those limits.", "The remaining notes are on the crystal's structure and ground state.", "The crystal's relaxation moved far from the starting structure.", "Another structure of this formula, one built by analogy with a form of ZnSb₂O₄, in space group P4_2/mbc, lies 30 meV per atom below the crystal."]}, "run_times": {"this_property": ["r²SCAN single point (14 atoms, 64 k-points): 7 s on 4 vCPUs (AMD EPYC).", "r²SCAN single point (14 atoms, 225 k-points): 6 s on 16 vCPUs (AMD EPYC).", "r²SCAN single point with band energies (14 atoms, 64 k-points, bands at 104 k-points): 7 s on 16 vCPUs (AMD EPYC).", "r²SCAN single point with band energies (14 atoms, 64 k-points, bands at 17 k-points): 10 s on 4 vCPUs (AMD EPYC).", "r²SCAN+SOC single point with band energies, 6 runs (14 atoms, 64 k-points): from 11 s (bands at 9 k-points) to 35 s (bands at 110 k-points) on 16 vCPUs (AMD EPYC), summing to 2.4 min.", "Gaussian-process model of a hybrid's correction to the bands, 3 runs: 1 s each on 4 vCPUs (AMD EPYC), summing to 3 s.", "HSE06+SOC single point with band energies, 2 runs (14 atoms, 25 k-points, light settings): 75 s (bands at 12 k-points) and 1.8 min (bands at 18 k-points) on 16 vCPUs (AMD EPYC).", "r²SCAN+SOC single point with band energies, 18 runs (14 atoms, 64 k-points, bands at 114 k-points): 27 to 82 s each on 16 vCPUs (Intel Xeon), summing to 14 min.", "BoltzTraP2, band interpolation and Boltzmann transport, 3 runs (14 atoms, 9 bands): from 21 s (1,167 irreducible k-points) to 73 s (2,323 irreducible k-points) on 4 vCPUs (AMD EPYC), summing to 2.4 min.", "Together these used 5.3 vCPU-hours."]}}